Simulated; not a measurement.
{"series": "on amorphous SiO₂ with 4.1 OH per nm²: first CuL₂ binds at O–H and loses L as HL; and in this step the grafted group loses L as HL to another O–H", "what_changes": "the ligand L", "about": "These values are gathered from the members' own records, and the series may have further members that aren't given here. A pair of members is compared in the methods that have both. The methods disagree on it if two put it in opposite orders, each by more than any stated margin, and it's otherwise too close to tell if one is within that margin. Signs are counted likewise. A percentage is null where the mean size is within the margin. Agreement between methods doesn't show that they're right.", "quantities": [{"quantity": "the barrier from the lowest earlier minimum on the surface to the saddle, in eV", "methods_and_checks": [{"for": ["acac", "hfac"], "about": "Plane-wave PAW DFT on slabs in the DFT code, with no zero-point terms. A learned potential proposed the structures, r²SCAN+rVV10 converged them, and any other method is a single point on those. This sort of step missed our check against measurements. Against 4 measured apparent activation energies, of silanes with silica's OH and of water with Al–CH₃, with zero-point terms added, r²SCAN+rVV10 was off by 0.27 eV on average (31% of their mean size), and too low in 2. On the same structures the error was 0.26 eV (30%) in HSE06-D3(BJ), 0.28 eV (33%) in rev-vdW-DF2, 0.48 eV (56%) in RPBE. Of 5 differences over 0.3 eV between those cases, r²SCAN+rVV10 had the right sign in 3, and was off by 0.45 eV (55%) on average. One reference was measured in supercritical CO₂, and one is our slope through two measured rates. No barrier of a metal precursor, or on a nitride, was checked. As a rough test of energies, one molecule's ligand exchanges in r²SCAN+rVV10 released this share of a whole cycle's measured heat, which includes the film's condensation: 72% for Al₂O₃. RPBE has no dispersion term, so can put a state that dispersion binds, as it does a large adsorbed molecule, far too high. The methods' agreement is therefore also counted without it."}, {"for": ["dmap"], "about": "Plane-wave PAW DFT on slabs in the DFT code, with no zero-point terms. A learned potential proposed the structures, r²SCAN+rVV10 converged them, and any other method is a single point on those. This sort of step missed our check against measurements. Against 4 measured apparent activation energies, of silanes with silica's OH and of water with Al–CH₃, with zero-point terms added, r²SCAN+rVV10 was off by 0.27 eV on average (31% of their mean size), and too low in 2. On the same structures the error was 0.26 eV (30%) in HSE06-D3(BJ), 0.28 eV (33%) in rev-vdW-DF2, 0.48 eV (56%) in RPBE. Of 5 differences over 0.3 eV between those cases, r²SCAN+rVV10 had the right sign in 3, and was off by 0.45 eV (55%) on average. One reference was measured in supercritical CO₂, and one is our slope through two measured rates. No barrier of a metal precursor, or on a nitride, was checked. As a rough test of energies, one molecule's ligand exchanges in r²SCAN+rVV10 released this share of a whole cycle's measured heat, which includes the film's condensation: 72% for Al₂O₃. RPBE has no dispersion term, so can put a state that dispersion binds, as it does a large adsorbed molecule, far too high. The methods' agreement is therefore also counted without it. A value “on a cluster” is a hybrid's on the slab, corrected to the named method on a cluster that is cut from it, and so isn't independent of that hybrid's."}], "members": [{"member": "acac", "note": "Its own record lists a doubt. Its step draws two distant sites together, and its energies may be far lower at a closer pair. Its first exchange was kept to paired silanols, and so may be at another site than that exchange's own record has. It lies at whichever site of one amorphous patch its own search chose, so a difference from another member can be that of their sites.", "r²SCAN+rVV10": 0.83, "HSE06-D3(BJ)": 0.82, "rev-vdW-DF2": 0.8, "RPBE": 0.84, "ωB97M-V": 0.9}, {"member": "dmap", "note": "Its own record lists a doubt. Its step draws two distant sites together, and its energies may be far lower at a closer pair. Its first exchange was kept to paired silanols, and so may be at another site than that exchange's own record has. Its largest rise ends at a product far above its lowest. It lies at whichever site of one amorphous patch its own search chose, so a difference from another member can be that of their sites.", "r²SCAN+rVV10": 0.2, "CCSD(T) on a cluster": 0.27, "HSE06-D3(BJ)": 0.2, "rev-vdW-DF2": 0.3, "RPBE": 0.57, "ωB97M-V on a cluster": 0.28}, {"member": "hfac", "note": "Its own record lists a doubt. Its step draws two distant sites together, and its energies may be far lower at a closer pair. Its first exchange was kept to paired silanols, and so may be at another site than that exchange's own record has. Its path starts with a bond already parted, so its barrier may be only a later part's. It lies at whichever site of one amorphous patch its own search chose, so a difference from another member can be that of their sites.", "r²SCAN+rVV10": 1.43, "HSE06-D3(BJ)": 1.39, "rev-vdW-DF2": 1.38, "RPBE": 1.6, "ωB97M-V": 1.29}], "agreement": {"margin": 0.03, "all methods but RPBE and CCSD(T) on a cluster and ωB97M-V on a cluster": {"on_each_member's_sign": {"agree": 3, "disagree": 0}, "on_each_pair's_order": {"agree": 3, "disagree": 0}}, "all methods": {"on_each_member's_sign": {"agree": 3, "disagree": 0}, "on_each_pair's_order": {"agree": 3, "disagree": 0}}, "HSE06-D3(BJ) against r²SCAN+rVV10": {"on_each_member's_sign": {"agree": 3, "disagree": 0}, "on_each_pair's_order": {"agree": 3, "disagree": 0}, "mean_difference": -0.0167, "mean_absolute_difference_as_percent_of_the_mean_size": 2.0, "mean_absolute_difference_in_changes_between_members_as_percent_of_their_mean_size": 3.3}, "rev-vdW-DF2 against r²SCAN+rVV10": {"on_each_member's_sign": {"agree": 3, "disagree": 0}, "on_each_pair's_order": {"agree": 3, "disagree": 0}, "mean_difference": 0.00667, "mean_absolute_difference_as_percent_of_the_mean_size": 7.3, "mean_absolute_difference_in_changes_between_members_as_percent_of_their_mean_size": 12.2}, "ωB97M-V against r²SCAN+rVV10": {"on_each_member's_sign": {"agree": 2, "disagree": 0}, "on_each_pair's_order": {"agree": 1, "disagree": 0}, "mean_difference": -0.035, "mean_absolute_difference_as_percent_of_the_mean_size": 9.3, "mean_absolute_difference_in_changes_between_members_as_percent_of_their_mean_size": 35.0}, "RPBE against r²SCAN+rVV10": {"on_each_member's_sign": {"agree": 3, "disagree": 0}, "on_each_pair's_order": {"agree": 3, "disagree": 0}, "mean_difference": 0.183, "mean_absolute_difference_as_percent_of_the_mean_size": 22.4, "mean_absolute_difference_in_changes_between_members_as_percent_of_their_mean_size": 29.3}}}, {"quantity": "the largest rise on the whole way from the reactants to the products, any desorption included, in eV", "methods_and_checks": [{"for": ["acac", "hfac"], "about": "Plane-wave PAW DFT on slabs in the DFT code, with no zero-point terms. A learned potential proposed the structures, r²SCAN+rVV10 converged them, and any other method is a single point on those. This sort of step missed our check against measurements. Against 4 measured apparent activation energies, of silanes with silica's OH and of water with Al–CH₃, with zero-point terms added, r²SCAN+rVV10 was off by 0.27 eV on average (31% of their mean size), and too low in 2. On the same structures the error was 0.26 eV (30%) in HSE06-D3(BJ), 0.28 eV (33%) in rev-vdW-DF2, 0.48 eV (56%) in RPBE. Of 5 differences over 0.3 eV between those cases, r²SCAN+rVV10 had the right sign in 3, and was off by 0.45 eV (55%) on average. One reference was measured in supercritical CO₂, and one is our slope through two measured rates. No barrier of a metal precursor, or on a nitride, was checked. As a rough test of energies, one molecule's ligand exchanges in r²SCAN+rVV10 released this share of a whole cycle's measured heat, which includes the film's condensation: 72% for Al₂O₃. RPBE has no dispersion term, so can put a state that dispersion binds, as it does a large adsorbed molecule, far too high. The methods' agreement is therefore also counted without it."}, {"for": ["dmap"], "about": "Plane-wave PAW DFT on slabs in the DFT code, with no zero-point terms. A learned potential proposed the structures, r²SCAN+rVV10 converged them, and any other method is a single point on those. This sort of step missed our check against measurements. Against 4 measured apparent activation energies, of silanes with silica's OH and of water with Al–CH₃, with zero-point terms added, r²SCAN+rVV10 was off by 0.27 eV on average (31% of their mean size), and too low in 2. On the same structures the error was 0.26 eV (30%) in HSE06-D3(BJ), 0.28 eV (33%) in rev-vdW-DF2, 0.48 eV (56%) in RPBE. Of 5 differences over 0.3 eV between those cases, r²SCAN+rVV10 had the right sign in 3, and was off by 0.45 eV (55%) on average. One reference was measured in supercritical CO₂, and one is our slope through two measured rates. No barrier of a metal precursor, or on a nitride, was checked. As a rough test of energies, one molecule's ligand exchanges in r²SCAN+rVV10 released this share of a whole cycle's measured heat, which includes the film's condensation: 72% for Al₂O₃. RPBE has no dispersion term, so can put a state that dispersion binds, as it does a large adsorbed molecule, far too high. The methods' agreement is therefore also counted without it. A value “on a cluster” is a hybrid's on the slab, corrected to the named method on a cluster that is cut from it, and so isn't independent of that hybrid's."}], "members": [{"member": "acac", "note": "Its own record lists a doubt. Its step draws two distant sites together, and its energies may be far lower at a closer pair. Its first exchange was kept to paired silanols, and so may be at another site than that exchange's own record has. It lies at whichever site of one amorphous patch its own search chose, so a difference from another member can be that of their sites.", "r²SCAN+rVV10": 1.95, "HSE06-D3(BJ)": 1.84, "rev-vdW-DF2": 1.69, "RPBE": 1.11, "ωB97M-V": 1.88}, {"member": "dmap", "note": "Its own record lists a doubt. Its step draws two distant sites together, and its energies may be far lower at a closer pair. Its first exchange was kept to paired silanols, and so may be at another site than that exchange's own record has. Its largest rise ends at a product far above its lowest. It lies at whichever site of one amorphous patch its own search chose, so a difference from another member can be that of their sites.", "r²SCAN+rVV10": 2.83, "HSE06-D3(BJ)": 2.88, "rev-vdW-DF2": 2.47, "RPBE": 1.44, "ωB97M-V on a cluster": 3.01}, {"member": "hfac", "note": "Its own record lists a doubt. Its step draws two distant sites together, and its energies may be far lower at a closer pair. Its first exchange was kept to paired silanols, and so may be at another site than that exchange's own record has. Its path starts with a bond already parted, so its barrier may be only a later part's. It lies at whichever site of one amorphous patch its own search chose, so a difference from another member can be that of their sites.", "r²SCAN+rVV10": 1.95, "HSE06-D3(BJ)": 1.79, "rev-vdW-DF2": 1.64, "RPBE": 1.6, "ωB97M-V": 1.84}], "agreement": {"margin": 0.03, "all methods but RPBE and ωB97M-V on a cluster": {"on_each_member's_sign": {"agree": 3, "disagree": 0}, "on_each_pair's_order": {"agree": 2, "disagree": 0, "too_close_to_tell": 1}}, "all methods": {"on_each_member's_sign": {"agree": 3, "disagree": 0}, "on_each_pair's_order": {"agree": 1, "disagree": 2}}, "HSE06-D3(BJ) against r²SCAN+rVV10": {"on_each_member's_sign": {"agree": 3, "disagree": 0}, "on_each_pair's_order": {"agree": 2, "disagree": 0, "too_close_to_tell": 1}, "mean_difference": -0.0733, "mean_absolute_difference_as_percent_of_the_mean_size": 4.8, "mean_absolute_difference_in_changes_between_members_as_percent_of_their_mean_size": 23.9}, "rev-vdW-DF2 against r²SCAN+rVV10": {"on_each_member's_sign": {"agree": 3, "disagree": 0}, "on_each_pair's_order": {"agree": 2, "disagree": 0, "too_close_to_tell": 1}, "mean_difference": -0.31, "mean_absolute_difference_as_percent_of_the_mean_size": 13.8, "mean_absolute_difference_in_changes_between_members_as_percent_of_their_mean_size": 11.4}, "ωB97M-V against r²SCAN+rVV10": {"on_each_member's_sign": {"agree": 2, "disagree": 0}, "on_each_pair's_order": {"agree": 0, "disagree": 0, "too_close_to_tell": 1}, "mean_difference": -0.09, "mean_absolute_difference_as_percent_of_the_mean_size": 4.6, "mean_absolute_difference_in_changes_between_members_as_percent_of_their_mean_size": null}, "RPBE against r²SCAN+rVV10": {"on_each_member's_sign": {"agree": 3, "disagree": 0}, "on_each_pair's_order": {"agree": 1, "disagree": 1, "too_close_to_tell": 1}, "mean_difference": -0.86, "mean_absolute_difference_as_percent_of_the_mean_size": 38.3, "mean_absolute_difference_in_changes_between_members_as_percent_of_their_mean_size": 118.2}}}, {"quantity": "the reaction energy, in eV", "methods_and_checks": [{"for": ["acac", "hfac"], "about": "Plane-wave PAW DFT on slabs in the DFT code, with no zero-point terms. A learned potential proposed the structures, r²SCAN+rVV10 converged them, and any other method is a single point on those. This sort of step missed our check against measurements. Against 4 measured apparent activation energies, of silanes with silica's OH and of water with Al–CH₃, with zero-point terms added, r²SCAN+rVV10 was off by 0.27 eV on average (31% of their mean size), and too low in 2. On the same structures the error was 0.26 eV (30%) in HSE06-D3(BJ), 0.28 eV (33%) in rev-vdW-DF2, 0.48 eV (56%) in RPBE. Of 5 differences over 0.3 eV between those cases, r²SCAN+rVV10 had the right sign in 3, and was off by 0.45 eV (55%) on average. One reference was measured in supercritical CO₂, and one is our slope through two measured rates. No barrier of a metal precursor, or on a nitride, was checked. As a rough test of energies, one molecule's ligand exchanges in r²SCAN+rVV10 released this share of a whole cycle's measured heat, which includes the film's condensation: 72% for Al₂O₃. RPBE has no dispersion term, so can put a state that dispersion binds, as it does a large adsorbed molecule, far too high. The methods' agreement is therefore also counted without it."}, {"for": ["dmap"], "about": "Plane-wave PAW DFT on slabs in the DFT code, with no zero-point terms. A learned potential proposed the structures, r²SCAN+rVV10 converged them, and any other method is a single point on those. This sort of step missed our check against measurements. Against 4 measured apparent activation energies, of silanes with silica's OH and of water with Al–CH₃, with zero-point terms added, r²SCAN+rVV10 was off by 0.27 eV on average (31% of their mean size), and too low in 2. On the same structures the error was 0.26 eV (30%) in HSE06-D3(BJ), 0.28 eV (33%) in rev-vdW-DF2, 0.48 eV (56%) in RPBE. Of 5 differences over 0.3 eV between those cases, r²SCAN+rVV10 had the right sign in 3, and was off by 0.45 eV (55%) on average. One reference was measured in supercritical CO₂, and one is our slope through two measured rates. No barrier of a metal precursor, or on a nitride, was checked. As a rough test of energies, one molecule's ligand exchanges in r²SCAN+rVV10 released this share of a whole cycle's measured heat, which includes the film's condensation: 72% for Al₂O₃. RPBE has no dispersion term, so can put a state that dispersion binds, as it does a large adsorbed molecule, far too high. The methods' agreement is therefore also counted without it. A value “on a cluster” is a hybrid's on the slab, corrected to the named method on a cluster that is cut from it, and so isn't independent of that hybrid's."}], "members": [{"member": "acac", "note": "Its own record lists a doubt. Its step draws two distant sites together, and its energies may be far lower at a closer pair. Its first exchange was kept to paired silanols, and so may be at another site than that exchange's own record has. It lies at whichever site of one amorphous patch its own search chose, so a difference from another member can be that of their sites.", "r²SCAN+rVV10": 1.95, "HSE06-D3(BJ)": 1.84, "rev-vdW-DF2": 1.69, "RPBE": 1.11, "ωB97M-V": 1.88}, {"member": "dmap", "note": "Its own record lists a doubt. Its step draws two distant sites together, and its energies may be far lower at a closer pair. Its first exchange was kept to paired silanols, and so may be at another site than that exchange's own record has. Its largest rise ends at a product far above its lowest. It lies at whichever site of one amorphous patch its own search chose, so a difference from another member can be that of their sites.", "r²SCAN+rVV10": 1.94, "HSE06-D3(BJ)": 1.88, "rev-vdW-DF2": 1.99, "RPBE": 1.1}, {"member": "hfac", "note": "Its own record lists a doubt. Its step draws two distant sites together, and its energies may be far lower at a closer pair. Its first exchange was kept to paired silanols, and so may be at another site than that exchange's own record has. Its path starts with a bond already parted, so its barrier may be only a later part's. It lies at whichever site of one amorphous patch its own search chose, so a difference from another member can be that of their sites.", "r²SCAN+rVV10": 1.95, "HSE06-D3(BJ)": 1.79, "rev-vdW-DF2": 1.64, "RPBE": 1.02, "ωB97M-V": 1.84}], "agreement": {"margin": 0.03, "all methods but RPBE": {"on_each_member's_sign": {"agree": 3, "disagree": 0}, "on_each_pair's_order": {"agree": 0, "disagree": 0, "too_close_to_tell": 3}}, "all methods": {"on_each_member's_sign": {"agree": 3, "disagree": 0}, "on_each_pair's_order": {"agree": 0, "disagree": 0, "too_close_to_tell": 3}}, "HSE06-D3(BJ) against r²SCAN+rVV10": {"on_each_member's_sign": {"agree": 3, "disagree": 0}, "on_each_pair's_order": {"agree": 0, "disagree": 0, "too_close_to_tell": 3}, "mean_difference": -0.11, "mean_absolute_difference_as_percent_of_the_mean_size": 5.7, "mean_absolute_difference_in_changes_between_members_as_percent_of_their_mean_size": null}, "rev-vdW-DF2 against r²SCAN+rVV10": {"on_each_member's_sign": {"agree": 3, "disagree": 0}, "on_each_pair's_order": {"agree": 0, "disagree": 0, "too_close_to_tell": 3}, "mean_difference": -0.173, "mean_absolute_difference_as_percent_of_the_mean_size": 10.6, "mean_absolute_difference_in_changes_between_members_as_percent_of_their_mean_size": null}, "ωB97M-V against r²SCAN+rVV10": {"on_each_member's_sign": {"agree": 2, "disagree": 0}, "on_each_pair's_order": {"agree": 0, "disagree": 0, "too_close_to_tell": 1}, "mean_difference": -0.09, "mean_absolute_difference_as_percent_of_the_mean_size": 4.6, "mean_absolute_difference_in_changes_between_members_as_percent_of_their_mean_size": null}, "RPBE against r²SCAN+rVV10": {"on_each_member's_sign": {"agree": 3, "disagree": 0}, "on_each_pair's_order": {"agree": 0, "disagree": 0, "too_close_to_tell": 3}, "mean_difference": -0.87, "mean_absolute_difference_as_percent_of_the_mean_size": 44.7, "mean_absolute_difference_in_changes_between_members_as_percent_of_their_mean_size": null}}}]}